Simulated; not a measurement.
{"formula": "Sc2TiNi4Si4", "space_group": "Immm", "property": "Bader charges", "method": {"name": "r²SCAN, with Bader's analysis of the density", "program": "our DFT code", "known_error": "In our tests on over 100 crystals, our DFT code's and VASP's mean charges of an element differed by 0.01 e in the median, and by about 0.3 e at most, in perchlorates, where our DFT code's match a calculation with all the electrons."}, "notes": ["Sites are numbered by element in the order of the structure's list, and are given only where an element's atoms differ by 0.05 e or more.", "A Bader charge is not an oxidation state: in a salt it's usually smaller, and in an alloy it also counts how the atoms share the space.", "Our own script averages the atoms' charges, and gives any maximum of the density on a bond between two like atoms of a non-metal or metalloid to those atoms.", "Electrons between the atoms, as in an electride, count as an atom's unless the density has a maximum there."], "caution": "The crystal's structure or ground state is in some doubt; see the notes after the results.", "structure": {"cell": {"a": 3.8, "b": 6.323, "c": 12.496}, "sites": [["Sc", "4i", 0, 0, 0.374], ["Ti", "2b", 0, 0.5, 0.5], ["Ni", "8l", 0, 0.1972, 0.1773], ["Si", "4g", 0, 0.2975, 0], ["Si", "4j", 0.5, 0, 0.2141]], "relaxed_in": "r²SCAN", "starting_structure": "a calculated one from the Open Quantum Materials Database"}, "values": {"mean_charges_e": {"Sc": 1.56, "Ti": 1.39, "Ni": -0.61, "Si": -0.52}, "charges_of_unlike_sites_e": {"Si1": -0.92, "Si2": -0.11}, "mean_basin_volumes_Å3": {"Sc": 9.9, "Ti": 11.1, "Ni": 13.4, "Si": 16.4}}, "ground_state": {"method": "r²SCAN", "program": "our DFT code", "energy_above_hull_meV_per_atom": 45, "magnetic_order": "antiferromagnetic", "kind_of_order_is_decided_in_this_method": false}, "notes_on_the_results": {"notes": ["The remaining notes are on the crystal's structure and ground state.", "The magnetic order is undecided, since the lowest states are too close to rank with confidence. Only some starts reach its moments, and DFT often gives such a metal moments that the real one lacks, so this one's may not be real."]}, "run_times": {"this_property": ["Our DFT code, r²SCAN single point with Bader charges (22 atoms, 384 k-points, spin-polarised): 3.9 min on 16 vCPUs (AMD EPYC)."]}}